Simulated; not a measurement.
{"formula": "PdSe4S2Br2", "space_group": "P-1", "property": "spin–orbit splittings at the band edges", "method": {"name": "r²SCAN with spin–orbit coupling", "program": "dft", "known_error": "In our tests on 11 semiconductors with no atom heavier than tellurium, r²SCAN's split-off energies were typically 5% under the measured ones (in Carrier and Wei, arXiv:cond-mat/0403409), while its gaps are usually too narrow, and its spin splittings have had only one test against measurement (Sakano et al., arXiv:1205.3005)."}, "notes": ["The bands, and so the gap, were made self-consistent with spin–orbit coupling, with no atom moved.", "The crystal has an inversion, which with time reversal keeps every level twofold, so no band's spins are split.", "Coordinates of k are in the reciprocal axes of the conventional cell."], "caution": "The crystal's structure or ground state is in some doubt; see the notes after the results.", "values": {"r²SCAN_gap_without_the_coupling_eV": 1.08, "r²SCAN_gap_with_the_coupling_eV": 1.07, "valence_top_at": "zone-boundary point k = (0.5, 0.5, 0.5)", "conduction_bottom_at": "zone-boundary point k = (0.5, 0.5, 0.5)", "valence_spin_splitting_meV": 0, "valence_spin_splitting_coefficient_α_eV_Å": 0, "conduction_spin_splitting_meV": 0, "conduction_spin_splitting_coefficient_α_eV_Å": 0}, "structure": {"cell": {"a": 4.294, "b": 7.616, "c": 8.101, "alpha": 64.29, "beta": 83.46, "gamma": 83.99}, "sites": [["Pd", "1a", 0, 0, 0], ["Se", "2i", 0.1492, 0.2321, 0.4816], ["Se", "2i", 0.1811, 0.7316, 0.2736], ["S", "2i", 0.0448, 0.5115, 0.7482], ["Br", "2i", 0.3946, 0.8591, 0.8392]], "relaxed_in": "r²SCAN+rVV10", "starting_structure": "a calculated one, made by putting other elements into a structure from the Materials Project or the Crystallography Open Database and relaxing it with the learned potential PET-OMat"}, "ground_state": {"method": "r²SCAN+rVV10", "program": "dft", "energy_above_hull_meV_per_atom": 28, "magnetic_order": "none"}, "notes_on_the_results": {"notes": ["Without the coupling, neither edge is a threefold level that lies clear of the other bands, so no split-off energy is given.", "The remaining notes are on the crystal's structure and ground state.", "The crystal's relaxation moved far from the starting structure.", "In our tests on compounds of Rh, Ir, Pd, Pt or Au with oxygen or a halogen, so narrow a gap in r²SCAN+rVV10 was typically 45 to 65% narrower than HSE06's, which may itself be too wide."]}, "run_times": {"this_property": ["r²SCAN single point (9 atoms, 48 k-points): 13 s on 4 vCPUs (Intel Xeon).", "r²SCAN single point (9 atoms, 180 k-points): 9 s on 16 vCPUs (AMD EPYC).", "r²SCAN single point with band energies (9 atoms, 48 k-points, bands at 171 k-points): 10 s on 16 vCPUs (Intel Xeon).", "r²SCAN single point with band energies (9 atoms, 48 k-points, bands at 38 k-points): 17 s on 4 vCPUs (Intel Xeon).", "r²SCAN+SOC single point with band energies (9 atoms, 48 k-points, with a search for the band edges over many further k-points): 29 s on 16 vCPUs (Intel Xeon).", "Together these used 15 vCPU-minutes."]}}